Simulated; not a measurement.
{"series": "A free film of a compound in the phase rutile (P4₂/mnm) with (100) faces, 5 layers of cations thick, at its crystal's own lattice, bare", "what_changes": "the compound", "about": "These values are gathered from the members' own records, and the series may have further members that aren't given here. A pair of members is compared in the methods that have both. The methods disagree on it if two put it in opposite orders, each by more than any stated margin, and it's otherwise too close to tell if one is within that margin. Signs are counted likewise. A percentage is null where the mean size is within the margin. Agreement between methods doesn't show that they're right.", "quantities": [{"quantity": "the mean surface energy of its two faces, in J/m²", "methods_and_checks": ["Single points, in VASP unless another code is named, on r²SCAN+rVV10 structures that the learned potential PET-MAD searched, at 0 K with static nuclei. One-shot HSE06 is HSE06's energy and levels on r²SCAN+rVV10's orbitals, without self-consistency. r²SCAN+rVV10's bare surface energies, as means over Wulff shapes, against 17 measured on oxides, nearly all by calorimetry on powders: 28% off on average (our mark is 25%), and 7 are too large in size; the changes between them are 79% off (mark 50%), and 37 of 49 go the right way. This missed our marks. The measurements disagree too: monoclinic ZrO2 has 3.45 J/m² by its heat of solution (Radha et al., 2009), and 1.93 by that of adsorbing water (Drazin and Castro, 2015). r²SCAN+rVV10's shifts of the outer atoms, against 18 from diffraction on TiO2, Al2O3, MgO and ZnO: 64% off on average (our mark is 40%), and 12 are too large in size; 16 of 18 have the right sign. This missed our marks. A search with twice the effort, from another seed, found a lower form, by over 0.02 J/m², in 0 of 40 bare films that keep their phase. The largest gain was 0.00 J/m², or 0% of their mean surface energy. The records give the forms so found, but a film with no such start may have missed as much."], "members": [{"member": "TiO2", "r²SCAN+rVV10": 1.193, "r²SCAN": 0.954, "PBEsol": 0.847, "LDA": 1.103, "one-shot HSE06": 0.79, "HSE06": 0.8}, {"member": "SnO2", "r²SCAN+rVV10": 1.681, "r²SCAN": 1.454, "PBEsol": 1.27, "LDA": 1.534, "one-shot HSE06": 1.341, "HSE06": 1.324}, {"member": "GeO2", "r²SCAN+rVV10": 1.473, "r²SCAN": 1.194, "PBEsol": 1.034, "LDA": 1.37, "one-shot HSE06": 1.043, "HSE06": 1.036}], "agreement": {"margin": 0.02, "all methods": {"on_each_member's_sign": {"agree": 3, "disagree": 0}, "on_each_pair's_order": {"agree": 3, "disagree": 0}}, "r²SCAN against r²SCAN+rVV10": {"on_each_member's_sign": {"agree": 3, "disagree": 0}, "on_each_pair's_order": {"agree": 3, "disagree": 0}, "mean_difference": -0.248, "mean_absolute_difference_as_percent_of_the_mean_size": 17.1, "mean_absolute_difference_in_changes_between_members_as_percent_of_their_mean_size": 10.7}, "PBEsol against r²SCAN+rVV10": {"on_each_member's_sign": {"agree": 3, "disagree": 0}, "on_each_pair's_order": {"agree": 3, "disagree": 0}, "mean_difference": -0.399, "mean_absolute_difference_as_percent_of_the_mean_size": 27.5, "mean_absolute_difference_in_changes_between_members_as_percent_of_their_mean_size": 19.1}, "LDA against r²SCAN+rVV10": {"on_each_member's_sign": {"agree": 3, "disagree": 0}, "on_each_pair's_order": {"agree": 3, "disagree": 0}, "mean_difference": -0.113, "mean_absolute_difference_as_percent_of_the_mean_size": 7.8, "mean_absolute_difference_in_changes_between_members_as_percent_of_their_mean_size": 11.7}, "one-shot HSE06 against r²SCAN+rVV10": {"on_each_member's_sign": {"agree": 3, "disagree": 0}, "on_each_pair's_order": {"agree": 3, "disagree": 0}, "mean_difference": -0.391, "mean_absolute_difference_as_percent_of_the_mean_size": 27.0, "mean_absolute_difference_in_changes_between_members_as_percent_of_their_mean_size": 18.4}, "HSE06 against r²SCAN+rVV10": {"on_each_member's_sign": {"agree": 3, "disagree": 0}, "on_each_pair's_order": {"agree": 3, "disagree": 0}, "mean_difference": -0.396, "mean_absolute_difference_as_percent_of_the_mean_size": 27.3, "mean_absolute_difference_in_changes_between_members_as_percent_of_their_mean_size": 16.4}}}, {"quantity": "the film's energy over the compound's usual crystal, in meV per cation", "methods_and_checks": ["Single points, in VASP unless another code is named, on r²SCAN+rVV10 structures that the learned potential PET-MAD searched, at 0 K with static nuclei. One-shot HSE06 is HSE06's energy and levels on r²SCAN+rVV10's orbitals, without self-consistency. r²SCAN+rVV10's bare surface energies, as means over Wulff shapes, against 17 measured on oxides, nearly all by calorimetry on powders: 28% off on average (our mark is 25%), and 7 are too large in size; the changes between them are 79% off (mark 50%), and 37 of 49 go the right way. This missed our marks. The measurements disagree too: monoclinic ZrO2 has 3.45 J/m² by its heat of solution (Radha et al., 2009), and 1.93 by that of adsorbing water (Drazin and Castro, 2015). r²SCAN+rVV10's shifts of the outer atoms, against 18 from diffraction on TiO2, Al2O3, MgO and ZnO: 64% off on average (our mark is 40%), and 12 are too large in size; 16 of 18 have the right sign. This missed our marks. A search with twice the effort, from another seed, found a lower form, by over 0.02 J/m², in 0 of 40 bare films that keep their phase. The largest gain was 0.00 J/m², or 0% of their mean surface energy. The records give the forms so found, but a film with no such start may have missed as much."], "members": [{"member": "TiO2", "r²SCAN+rVV10": 402.8, "r²SCAN": 322.0, "PBEsol": 286.0, "LDA": 372.6, "one-shot HSE06": 266.7, "HSE06": 270.1}, {"member": "SnO2", "r²SCAN+rVV10": 637.8, "r²SCAN": 551.7, "PBEsol": 481.7, "LDA": 582.1, "one-shot HSE06": 508.9, "HSE06": 502.5}, {"member": "GeO2", "r²SCAN+rVV10": 465.6, "r²SCAN": 377.3, "PBEsol": 326.9, "LDA": 433.0, "one-shot HSE06": 329.7, "HSE06": 327.4}], "agreement": {"margin": 3.0, "all methods": {"on_each_member's_sign": {"agree": 3, "disagree": 0}, "on_each_pair's_order": {"agree": 3, "disagree": 0}}, "r²SCAN against r²SCAN+rVV10": {"on_each_member's_sign": {"agree": 3, "disagree": 0}, "on_each_pair's_order": {"agree": 3, "disagree": 0}, "mean_difference": -85.1, "mean_absolute_difference_as_percent_of_the_mean_size": 16.9, "mean_absolute_difference_in_changes_between_members_as_percent_of_their_mean_size": 3.2}, "PBEsol against r²SCAN+rVV10": {"on_each_member's_sign": {"agree": 3, "disagree": 0}, "on_each_pair's_order": {"agree": 3, "disagree": 0}, "mean_difference": -137.0, "mean_absolute_difference_as_percent_of_the_mean_size": 27.3, "mean_absolute_difference_in_changes_between_members_as_percent_of_their_mean_size": 16.7}, "LDA against r²SCAN+rVV10": {"on_each_member's_sign": {"agree": 3, "disagree": 0}, "on_each_pair's_order": {"agree": 3, "disagree": 0}, "mean_difference": -39.5, "mean_absolute_difference_as_percent_of_the_mean_size": 7.9, "mean_absolute_difference_in_changes_between_members_as_percent_of_their_mean_size": 10.9}, "one-shot HSE06 against r²SCAN+rVV10": {"on_each_member's_sign": {"agree": 3, "disagree": 0}, "on_each_pair's_order": {"agree": 3, "disagree": 0}, "mean_difference": -134.0, "mean_absolute_difference_as_percent_of_the_mean_size": 26.6, "mean_absolute_difference_in_changes_between_members_as_percent_of_their_mean_size": 3.1}, "HSE06 against r²SCAN+rVV10": {"on_each_member's_sign": {"agree": 3, "disagree": 0}, "on_each_pair's_order": {"agree": 3, "disagree": 0}, "mean_difference": -135.0, "mean_absolute_difference_as_percent_of_the_mean_size": 27.0, "mean_absolute_difference_in_changes_between_members_as_percent_of_their_mean_size": 2.3}}}, {"quantity": "the film's gap, in eV", "methods_and_checks": ["Single points, in VASP unless another code is named, on r²SCAN+rVV10 structures that the learned potential PET-MAD searched, at 0 K with static nuclei. One-shot HSE06 is HSE06's energy and levels on r²SCAN+rVV10's orbitals, without self-consistency. The crystals' ionisation energies in HSE06, one-shot or self-consistent, against 9 from photoemission on oxides and GaN: 7% off on average (our mark is 10%), and 3 are too large in size; the changes between them are 71% off (mark 50%), and 24 of 27 go the right way. This missed our marks. A search with twice the effort, from another seed, found a lower form, by over 0.02 J/m², in 0 of 40 bare films that keep their phase. The largest gain was 0.00 J/m², or 0% of their mean surface energy. The records give the forms so found, but a film with no such start may have missed as much. One-shot gaps are wider than self-consistent ones by 10% in TiO2, 32% in CeO2, and within 5% of them in our other compounds that had both."], "members": [{"member": "TiO2", "r²SCAN+rVV10": 2.47, "one-shot HSE06": 4.08, "HSE06": 3.67}, {"member": "SnO2", "r²SCAN+rVV10": 2.12, "one-shot HSE06": 3.06, "HSE06": 3.04}, {"member": "GeO2", "r²SCAN+rVV10": 2.84, "one-shot HSE06": 4.05, "HSE06": 4.1}], "agreement": {"margin": 0.05, "all methods": {"on_each_member's_sign": {"agree": 3, "disagree": 0}, "on_each_pair's_order": {"agree": 2, "disagree": 0, "too_close_to_tell": 1}}, "one-shot HSE06 against r²SCAN+rVV10": {"on_each_member's_sign": {"agree": 3, "disagree": 0}, "on_each_pair's_order": {"agree": 2, "disagree": 0, "too_close_to_tell": 1}, "mean_difference": 1.25, "mean_absolute_difference_as_percent_of_the_mean_size": 50.6, "mean_absolute_difference_in_changes_between_members_as_percent_of_their_mean_size": 93.1}, "HSE06 against r²SCAN+rVV10": {"on_each_member's_sign": {"agree": 3, "disagree": 0}, "on_each_pair's_order": {"agree": 3, "disagree": 0}, "mean_difference": 1.13, "mean_absolute_difference_as_percent_of_the_mean_size": 45.5, "mean_absolute_difference_in_changes_between_members_as_percent_of_their_mean_size": 47.2}}}, {"quantity": "the crystal's ionisation energy through the film's faces, as their mean, in eV", "methods_and_checks": ["Single points, in VASP unless another code is named, on r²SCAN+rVV10 structures that the learned potential PET-MAD searched, at 0 K with static nuclei. One-shot HSE06 is HSE06's energy and levels on r²SCAN+rVV10's orbitals, without self-consistency. The crystals' ionisation energies in HSE06, one-shot or self-consistent, against 9 from photoemission on oxides and GaN: 7% off on average (our mark is 10%), and 3 are too large in size; the changes between them are 71% off (mark 50%), and 24 of 27 go the right way. This missed our marks. A search with twice the effort, from another seed, found a lower form, by over 0.02 J/m², in 0 of 40 bare films that keep their phase. The largest gain was 0.00 J/m², or 0% of their mean surface energy. The records give the forms so found, but a film with no such start may have missed as much. One-shot gaps are wider than self-consistent ones by 10% in TiO2, 32% in CeO2, and within 5% of them in our other compounds that had both."], "members": [{"member": "TiO2", "r²SCAN+rVV10": 7.7, "one-shot HSE06": 8.39, "HSE06": 8.47}, {"member": "SnO2", "r²SCAN+rVV10": 8.38, "one-shot HSE06": 9.25, "HSE06": 9.28}, {"member": "GeO2", "r²SCAN+rVV10": 8.65, "one-shot HSE06": 9.54, "HSE06": 9.58}], "agreement": {"margin": 0.05, "all methods": {"on_each_member's_sign": {"agree": 3, "disagree": 0}, "on_each_pair's_order": {"agree": 3, "disagree": 0}}, "one-shot HSE06 against r²SCAN+rVV10": {"on_each_member's_sign": {"agree": 3, "disagree": 0}, "on_each_pair's_order": {"agree": 3, "disagree": 0}, "mean_difference": 0.817, "mean_absolute_difference_as_percent_of_the_mean_size": 9.9, "mean_absolute_difference_in_changes_between_members_as_percent_of_their_mean_size": 21.1}, "HSE06 against r²SCAN+rVV10": {"on_each_member's_sign": {"agree": 3, "disagree": 0}, "on_each_pair's_order": {"agree": 3, "disagree": 0}, "mean_difference": 0.867, "mean_absolute_difference_as_percent_of_the_mean_size": 10.5, "mean_absolute_difference_in_changes_between_members_as_percent_of_their_mean_size": 16.8}}}, {"quantity": "the mean surface stress, in N/m", "methods_and_checks": ["Single points, in VASP unless another code is named, on r²SCAN+rVV10 structures that the learned potential PET-MAD searched, at 0 K with static nuclei. One-shot HSE06 is HSE06's energy and levels on r²SCAN+rVV10's orbitals, without self-consistency. It hasn't been checked against measurements. A search with twice the effort, from another seed, found a lower form, by over 0.02 J/m², in 0 of 40 bare films that keep their phase. The largest gain was 0.00 J/m², or 0% of their mean surface energy. The records give the forms so found, but a film with no such start may have missed as much."], "members": [{"member": "TiO2", "r²SCAN+rVV10": 0.37}, {"member": "SnO2", "r²SCAN+rVV10": 2.12}, {"member": "GeO2", "r²SCAN+rVV10": 2.68}]}]}